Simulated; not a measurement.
{"formula": "Ba5Pu2O12", "space_group": "P-1", "property": "effective masses", "method": {"name": "r²SCAN without spin–orbit coupling or phonons, as the bare bands' conductivity masses, averaged over each edge's carriers at 300 K", "program": "The DFT code and BoltzTraP2 26.3.1"}, "notes": ["A carrier's mass is the harmonic mean over directions.", "The distance to the next band is the least at one k-point, among the states within 0.1 eV of the edge.", "The moments are held in their order, which a real crystal may have lost at 300 K. Another order, even of nearly the same energy, can halve or double a heavy mass.", "Values are capped at 50 mₑ. A heavier mass is only rough, and the interpolation's noise can make it far too light.", "In reality an actinide's 5f bands are much changed by spin–orbit coupling and by correlation, which are left out, so the figures for any edge that is made of them are only a rough guide.", "Coordinates of k are in the reciprocal axes of the conventional cell.", "The remaining notes are on the crystal's structure and ground state.", "A partly filled 5f shell has several states in r²SCAN, and a calculation can end in one that is up to 0.1 eV per atom above the lowest, with another gap and another ranking of the magnetic orders.", "r²SCAN puts the filled 5f levels of plutonium too high and the empty ones too low, so the real gap may be much wider than r²SCAN's, as it was by 1.5 to 2 eV in our tests of three dioxides.", "With spin–orbit coupling a gap in r²SCAN is usually too narrow, so it needn't be nearer the real one than the gap without.", "r²SCAN can choose the wrong magnetic order, or give one to a crystal that really has none."], "caution": "Some of these results are doubtful; see the notes after them.", "values": {"electron_mass_mₑ": 48, "electron_masses_by_direction_mₑ": {"at 14° from the normal to the ac plane": 37, "at 13° from a": 45, "at 10° from the normal to the ab plane": "over 50"}, "electron_density_of_states_mass_mₑ": 21, "effective_density_of_conduction_states_at_300_K_per_cm3": 2.4e+21, "conduction_bottom_at": "zone-boundary point k = (0.5, −0.5, 0.5)", "distance_to_the_next_conduction_band_of_its_spin_eV": 0.0, "hole_mass_mₑ": 5.7, "hole_masses_by_direction_mₑ": {"along c": 2.6, "at 15° from [110]": 9.0, "at 7° from [1−10]": 31}, "hole_density_of_states_mass_mₑ": 11, "effective_density_of_valence_states_at_300_K_per_cm3": 9.1e+20, "valence_top_at": "zone-boundary point k = (0, 0.5, 0)", "distance_to_the_next_valence_band_of_its_spin_eV": 0.01}, "structure": {"cell": {"a": 6.019, "b": 6.836, "c": 9.145, "alpha": 95.49, "beta": 91.75, "gamma": 103.31}, "sites": [["Ba", "1a", 0, 0, 0], ["Ba", "2i", 0.2202, 0.2286, 0.4935], ["Ba", "2i", 0.3237, 0.6805, 0.2138], ["Pu", "2i", 0.3131, 0.7795, 0.7281], ["O", "2i", 0.0075, 0.3771, 0.2953], ["O", "2i", 0.2216, 0.0527, 0.7601], ["O", "2i", 0.2913, 0.7494, 0.9407], ["O", "2i", 0.2996, 0.8137, 0.5145], ["O", "2i", 0.3594, 0.0696, 0.2424], ["O", "2i", 0.433, 0.5282, 0.6753]], "relaxed_in": "r²SCAN", "starting_structure": "a calculated one from the Alexandria database"}, "ground_state": {"method": "r²SCAN", "program": "dft", "energy_above_hull_meV_per_atom": 61, "magnetic_order": "antiferromagnetic", "kind_of_order_is_decided_in_this_method": false}, "notes_on_the_results": {"notes": ["Electrons, whose edge lies at the zone-boundary point k = (0.5, −0.5, 0.5): 37.1 mₑ at 14° from the normal to the ac plane, 45.0 at 13° from a and 73 at 10° from the normal to the ab plane, with a harmonic mean of 47.8. Their density-of-states mass, with all bands and valleys, is 20.8 mₑ. At the edge's own wavevector, the next band of its spin lies 0.04 eV higher. Among the states within 0.1 eV of the edge, that vertical distance falls to zero.", "The remaining notes are on the crystal's structure and ground state.", "The ground state's moments on plutonium are the spins alone, without the orbital moments that spin–orbit coupling brings. The real moments on plutonium, and their order, may be quite different, or they may vanish.", "The magnetic order is undecided, since the lowest states are too close to rank with confidence.", "The gap depends on the order: in r²SCAN and on the same k-points, another state, with a net moment of 2.0 μB per formula unit, has a gap that is 0.07 eV narrower."], "on_the_method": {"known_error": "We have no test on magnets or on bands as narrow as its electrons' and holes', whose masses depend strongly on the functional, and whose real carriers often hop as small polarons."}}, "run_times": {"this_property": ["r²SCAN single point with band energies, 5 runs (19 atoms, 120 k-points, spin-polarised): from 2.2 min to 5.2 min (both of those: bands at 320 k-points) on 16 vCPUs, summing to 18 min.", "BoltzTraP2, band interpolation and Boltzmann transport (19 atoms, 34 bands, 368 irreducible k-points): 12 s on 4 vCPUs (AMD EPYC).", "Together these used 4.9 vCPU-hours."]}}